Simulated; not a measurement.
{"formula": "Li2SrGeS4", "space_group": "I-42m", "property": "point defect", "of": {"defect": "Sr on Li's site"}, "method": {"name": "r²SCAN supercell at one k-point, searched from several starting structures in PBEsol, corrected for its size, and set against HSE06's band edges", "program": "VASP 6.6.1, with our DFT code for the band edges and the permittivity, and pydefect 0.10.1 for the correction"}, "notes": ["Charges from +1 to −1 were calculated, in a supercell of 48 atoms whose images lie 10.2 Å apart. There, at one mean-value k-point, away from Γ, VASP relaxed eleven defect structures with PBEsol, and then, with r²SCAN, the best at each charge that the defect held. A relaxation stops, often at its first step in the second functional, once it is predicted to gain under 4 meV more in the first or 8 meV in the second, and that gain is counted. One that runs out of steps may have up to 50 meV left. The size correction (after Kumagai and Oba) uses a static permittivity of 8.7 to 9.9 by axis.", "The remaining notes are on the crystal's structure and ground state.", "The gap in r²SCAN is typically 20 to 30% too narrow, by our tests."], "caution": "Some of these results are doubtful; see the notes after them.", "structure": {"cell": {"a": 6.56, "c": 7.822}, "sites": [["Li", "4d", 0, 0.5, 0.25], ["Sr", "2a", 0, 0, 0], ["Ge", "2b", 0, 0, 0.5], ["S", "8i", 0.1959, 0.1959, 0.3379]], "relaxed_in": "r²SCAN", "starting_structure": "a measured one from the Crystallography Open Database"}, "values": {"host_band_gap_eV": 3.25, "stable_charges": null, "transition_levels": [{"charges": "+1/0", "above_valence_band_eV": null, "below_conduction_band_eV": null}, {"charges": "0/-1", "above_valence_band_eV": null, "below_conduction_band_eV": null}], "formation_energy_with_fermi_level_at_valence_band_top_eV": {"+1": -0.41, "0": null, "-1": 5.64}, "formation_energy_with_fermi_level_in_mid_gap_eV": 1.21, "growth_for_these_energies": {"favours_the_defect": "most", "chemical_potentials_from_elements_at_0_K_eV": {"Sr": -4.14, "Li": -2.09}, "in_equilibrium_with": ["elemental Ge", "solid Sr₂GeS₄ from the Materials Project", "solid SrS from the Materials Project"]}, "opposite_growth": {"chemical_potentials_from_elements_at_0_K_eV": {"Sr": -5.31, "Li": -2.36}, "in_equilibrium_with": ["elemental S", "solid Li₄GeS₄ from the Materials Project", "solid Li₂GeS₃ (structure by analogy)"], "adds_to_formation_energy_eV": 0.9}, "unpaired_electrons": {"+1": 0, "0": 1, "-1": 0}}, "ground_state": {"method": "r²SCAN", "program": "our DFT code", "energy_above_hull_meV_per_atom": 0, "magnetic_order": "none"}, "notes_on_the_results": {"notes": ["Aligned by the mean electrostatic potential, HSE06's valence-band top lies 0.44 eV below r²SCAN's, and its conduction-band bottom 0.23 eV above r²SCAN's, whose gap is 2.58 eV with the supercell's settings. Unless it is said below, a deep level stays put while those edges move, so its depth changes by that edge's shift.", "The charges' crossing (+1/−1) lies 3.03 eV above the valence-band top.", "At a charge of +1, it has 6 S at 2.77 to 3.12 Å, where Li had 4 S at 2.47 Å, and lies 0.8 Å off the site. At a charge of −1, it has 6 S at 2.78 to 3.27 Å and 1 Li at 3.35 Å, where Li had 4 S at 2.47 Å, and lies 0.7 Å off the site, and one S atom has moved 0.8 Å off its site. At a charge of 0 the defect has the localised electron. 32% of its orbital is on one Ge, with 55% in all on four S nearby. The Ge's 4 bonds to S, of 2.20 to 2.25 Å, lengthen by between 0.11 and 0.18 Å.", "The following capture's numbers are only for information, and aren't settled, since the energy of one of its two charges isn't. At a charge of 0 the defect can capture a hole from the valence-band top, which frees 2.83 eV. The atoms then move, by 2.6 amu^½ Å in mass-weighted distance, and give 0.85 eV to phonons, so the emission peaks at 1.98 eV. Of that relaxation, 0.20 eV is the correction for the cell's size, mostly for the ions' polarisation beyond it. The motion and its forces are only those within the cell. By the forces that set off that motion, the phonons' mean energy is 37 meV, and so the Huang–Rhys factor is 23. That makes the band 0.42 eV wide at half its height in the cold, and 0.53 eV at 300 K. The two states' parabolas cross 1.2 eV up, which is the classical barrier to capture without light. Any error in HSE06's gap passes into these energies.", "At a charge of 0 the electron is loosely trapped. In our tests such ones came out up to 1.1 eV deeper than in HSE06, so that charge's energy and levels aren't settled.", "These numbers aren't settled, and are only for information. The charges that came out stable are +1, 0 and −1. With the Fermi level at the valence-band top, the formation energy came out at 2.42 eV at a charge of 0. A localised carrier's energy is from an orbital of the distorted cell without it, and moves with its band edge from r²SCAN to HSE06. Counted from the valence-band top, the runs put the level (+1/0) at 2.83 eV and the level (0/−1) at 3.23 eV.", "With the Fermi level less than 0.41 eV above the valence-band top its energy is below zero, so it would form until it had pushed the Fermi level back. The supercell's shape and volume were held, and the strain around this Sr reaches its images, so the formation energies may be too high or too low.", "Only the nearest neighbours are listed, so longer bonds may be left out. HSE06 often makes so wide a gap too narrow, by a few tenths of an eV or, in the widest, by over 2 eV, so levels may lie further from one edge or both than is given, and one just inside the true gap may be missed. The edges' error also passes into the formation energies of charged states, and of those with a shallow or localised carrier."], "on_the_method": {"known_error": "This sort of defect wasn't checked systematically, but donors' levels deeper than 0.1 eV were 0.4 eV from measured ones on average, and anion vacancies' 0.6 eV; formation energies were 0.5 eV off for Schottky and Frenkel pairs, nearly all in halides, and a like calculation of neutral oxygen vacancies was 0.8 eV off."}}, "run_times": {"this_property": ["Our DFT code, r²SCAN single point (8 atoms, 75 k-points): 6 s on 4 vCPUs (Intel Xeon).", "Our DFT code, HSE06 single point with band energies (8 atoms, 75 k-points, bands at 3 k-points): 24 s on 16 vCPUs (AMD EPYC).", "Our DFT code, r²SCAN single point with band energies (8 atoms, 5×5×5 k-mesh, bands at 4 k-points): 5 s on 4 vCPUs (Intel Xeon).", "Our DFT code, r²SCAN DFPT Γ-point phonons, permittivity and Born charges with their ground state (8 atoms, 5×5×5 k-mesh, further k-points of its own for the field's response): 18 s on 16 vCPUs (AMD EPYC).", "pydefect, finite-size charge corrections, 16 runs: 1 to 3 s each on 4 vCPUs (AMD EPYC), summing to 32 s.", "Its runs, timed or not, include those on the perfect crystal, and any on an element, but not those behind its hull of competing phases."]}}